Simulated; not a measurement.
{"formula": "ZnS", "space_group": "P6_3mc", "property": "the electronic and static permittivities, Born charges and optical vibrations at Γ", "method": {"name": "the dielectric response, starting from the crystal as relaxed in B3LYP", "program": "our DFT code", "run_in": "B3LYP", "by_quantity": ["birefringence: B3LYP, of the electrons alone, at long wavelengths; in size", "refractive index: B3LYP, of the electrons alone, at long wavelengths"], "in_general": "Perturbation theory gives the electronic permittivity and, except in most magnets, the Born charges. Where it can't take the ground state's functional, another stands in. Harmonic vibrations give the ions' part. Against measurements, r²SCAN's electronic permittivity was typically 5% off (HSE06's 2%), at worst 31% high or 66% low, and the top frequency 3%. Across 120 crystals, r²SCAN's static permittivity was typically 4% off below 20, and 21% above. Our DFT code gives the electrons' response and force constants. A repeat uses VASP. Our own scripts take slopes where runs give only forces or Berry phases, impose symmetry and sum rules, find the modes, and apply Gonze and Lee's formulas."}, "caution": "Some of these results are doubtful; see the notes after them.", "structure": {"cell": {"a": 3.883, "c": 6.364}, "sites": [["Zn", "2b", "1/3", "2/3", 0], ["S", "2b", "1/3", "2/3", 0.3747]], "relaxed_in": "B3LYP", "starting_structure": "a measured one from the Crystallography Open Database"}, "values": {"electronic_permittivity": 5.15, "static_permittivity": 8.8, "refractive_index": 2.27, "birefringence": 0.021, "lowest_optical_vibration_at_Γ_in_cm⁻¹": 75, "highest_vibration_at_Γ_without_the_longitudinal_shift_in_cm⁻¹": 323, "highest_vibration_at_Γ_with_the_longitudinal_shift_in_cm⁻¹": 334}, "notes_on_the_results": {"notes": ["Our DFT code calculated the response to a field and the vibrations at Γ by perturbation theory in B3LYP, for the relaxed crystal. The field's k-mesh was a little too coarse. So the response is corrected by two thirds of the change that r²SCAN shows from that mesh to a converged one, since HSE06's electronic permittivity changed by about that share in our tests. Uncorrected, its mean is 5.08.", "Electronic permittivity ε∞, with the ions held: 5.12 in the plane of a and b and 5.22 along c, with a mean of 5.15. Well below the gap and above the vibrations, the mean gives a refractive index of 2.270, and the birefringence is 0.021, with the higher index for a field along c.", "Born charges in e, as means over directions: Zn +2.08, S −2.08. For a shift and a field along c they are +2.14 and −2.14.", "Static permittivity, with the ions free and the cell held: 8.61 in the plane of a and b and 9.20 along c, with a mean of 8.80. Of the 3.65 that the ions add to the mean, 2.32 comes from the vibration at 257 cm⁻¹ (kinetic energy 67% S and 33% Zn) and 1.33 from that at 251 cm⁻¹ (67% S and 33% Zn). The polar vibrations' mean frequency, weighted by what each adds and taken over inverse squares, is 255 cm⁻¹.", "Optical vibrations at Γ, without the longitudinal shift, in cm⁻¹: 75 (×2), 191, 251*, 257* (×2), 261 (×2), 323. Those marked * are infrared-active. The lowest one's kinetic energy is 77% Zn and 23% S, and the highest one's 98% S. With the field that a long polar wave brings, the highest frequency in any direction is 334 cm⁻¹, and that vibration's kinetic energy is 67% S and 33% Zn."], "on_the_method": {"caveats": ["Our DFT code calculated the response to a field and the vibrations at Γ by perturbation theory in B3LYP, for the relaxed crystal. The field's k-mesh was a little too coarse. So the response is corrected by two thirds of the change that r²SCAN shows from that mesh to a converged one, since HSE06's electronic permittivity changed by about that share in our tests."]}}, "run_times": {"this_calculation": ["Our DFT code, B3LYP DFPT Γ-point phonons with their ground state (4 atoms, 245 k-points): 5.8 min on 16 vCPUs (Intel Xeon).", "Our DFT code, B3LYP single point (4 atoms, 75 k-points): 6 s on 16 vCPUs (Intel Xeon).", "Our DFT code, B3LYP DFPT permittivity and Born charges with their ground state (4 atoms, 75 k-points): 82 s on 16 vCPUs (Intel Xeon).", "Our DFT code, r²SCAN DFPT permittivity and Born charges with their ground state, 2 runs (4 atoms): 14 s (75 k-points) and 2.0 min (245 k-points, 384-point k-mesh for the field's response in a reduced basis) on 4 vCPUs.", "Together these used 2.1 vCPU-hours."]}}